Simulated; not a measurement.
{"formula": "NH4GaBP2O8(OH)", "space_group": "P2_1/c", "property": "a calculation that gave no result", "of": {"calculation": "Bader's analysis"}, "method": {"name": "Bader's analysis, for the crystal as relaxed in r²SCAN", "program": "dft"}, "notes": ["The remaining notes are on the crystal's structure and ground state.", "The gap in r²SCAN is typically 20 to 30% too narrow, by our tests."], "structure": {"cell": {"a": 9.398, "b": 8.274, "c": 9.619, "beta": 103.88}, "sites": [["N", "4e", 0.1747, 0.0967, 0.0651], ["H", "4e", 0.1043, 0.1875, 0.0201], ["H", "4e", 0.1421, 0.0512, 0.153], ["H", "4e", 0.175, 0.0057, -0.0076], ["H", "4e", 0.2777, 0.1426, 0.1017], ["H", "4e", 0.3928, 0.074, 0.5], ["Ga", "4e", 0.2082, 0.6544, 0.9345], ["B", "4e", 0.3318, 0.0617, 0.6933], ["P", "4e", 0.074, 0.5599, 0.2048], ["P", "4e", 0.4174, 0.7403, 0.7247], ["O", "4e", 0.0767, 0.5137, 0.8036], ["O", "4e", 0.0804, 0.661, 0.0736], ["O", "4e", 0.1124, 0.6545, 0.3457], ["O", "4e", 0.1866, 0.083, 0.7201], ["O", "4e", 0.3083, 0.0468, 0.5356], ["O", "4e", 0.3504, 0.6289, 0.817], ["O", "4e", 0.3535, 0.7157, 0.566], ["O", "4e", 0.4076, 0.5799, 0.2682], ["O", "4e", 0.4137, 0.2091, 0.7413]], "relaxed_in": "r²SCAN", "starting_structure": "a measured one from the Crystallography Open Database"}, "ground_state": {"method": "r²SCAN", "program": "dft", "energy_above_hull_meV_per_atom": 0, "magnetic_order": "none"}, "notes_on_the_results": {"notes": ["The DFT code has no result, since this run didn't finish."]}, "run_times": {"this_calculation": ["r²SCAN single point with Bader charges, stopped by an error, 3 runs (76 atoms, 60 k-points): 5.3 to 9.8 min each on 16 vCPUs, summing to 21 min."]}}